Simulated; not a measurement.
{"molecule": "BaI2", "what": "The cross section and rate for the ionisation of barium diiodide by electrons, with its polarisability, in the gas", "formula": "BaI2", "about": "Each species is calculated as one molecule in vacuum, in its lowest form found. Molecules are chosen to fill series, and some have never been made.", "series": ["The ions of MI2, in the gas", "The ions of BaX2, in the gas"], "method": {"structure": "The lowest form found of the neutral, a singlet, from starts that the learned potential OrbMol-v2 proposed. It was relaxed in ωB97X-D3(BJ), in PySCF.", "cross_section": "The binary-encounter-Bethe (BEB) model of Kim and Rudd (Phys. Rev. A 50, 3954), a formula with no fitted constant, on the binding and kinetic energies of Hartree–Fock orbitals from PySCF 2.15.1. Those are in def2-TZVP. The level with the largest share (72%) of the orbital that ωB97X-D3(BJ)'s ion lacks is moved to ωB97M-V's vertical ionisation energy, as is any that lies above that, and the others keep Hartree–Fock's energies, which are often too deep. The rates depend strongly on those levels, so they're rougher than the peak. It's the total over all the ions that a collision gives, but leaves out excitation followed by autoionisation. Orbitals of like energies are listed together. Atoms beyond Ne have that basis uncontracted, and SBKJC core potentials, after Huo and Kim (Chem. Phys. Lett. 319, 576). Ionisation from those cores is left out. Ba's 5p shell would add 12% to BaF2's peak.", "on_G₀W₀'s_levels": "The same sum, on ωB97X-D3(BJ)'s orbitals in that basis, with their binding energies from PySCF's G₀W₀ (density-fitted, by analytic continuation), and with no level moved. Each estimates a band of the photoelectron spectrum, without spin–orbit coupling, though beyond about 20 eV a real band often breaks up into satellites. Levels that DFT puts deeper than 40 eV only keep DFT's energies, and are marked so. A level's make-up is Löwdin's, in the free atoms' orbitals.", "dipole_and_polarisability": "ωB97M-V without its VV10 term, in PySCF, with all electrons in x2c-TZVPPall and diffuse functions. The polarisability is the electronic part alone, from the dipole in small static fields."}, "checks_against_measurements": ["On 13 measured peak cross sections of main-group molecules (etchants, CO2 and halides of Si, Ga, Ge and Sn), BEB on Hartree–Fock's levels is off by a mean of 1.54 Å² (20.6%), and it misses the limits that were set beforehand (20% in values, 50% in their differences, and 85% of those with the right sign). Its mean signed error is -9.8%, and its largest is 3.71 Å². Its differences between related molecules are 38% off, and 10 of the 11 that are clearly not zero have the right sign. On those 13, BEB on G₀W₀'s levels is off by 22.7%, and misses the limits too. On 7 more (alcohols, oxides of nitrogen and C2H2), which are too few to judge, the two are off by 12.5% and 20.6%, or 16.1% and 19.5% with a rough value for SiMe4.", "The rates, and the cross sections away from the peak, aren't checked.", "On 240 measured photoelectron bands up to 20 eV, of 50 small closed-shell molecules with no metal (matched in order), G₀W₀ is off by a mean of 0.24 eV (1.6%) and at most 1.0 eV, which passes the limit of 3% that was set beforehand. On 58 measured first bands of closed shells, many with heavy atoms, G₀W₀ is off by a mean of 0.15 eV (1.3%) and at most 0.5 eV, which passes the limit of 3% that was set beforehand. Radicals' aren't checked.", "On 16 measured polarisabilities (of hydrides, halides, three metallocenes and OsO4), ωB97M-V is off by a mean of 0.31 Å³ (3.6%), which passes the limit of 6% that was set beforehand, as do its trends. It had no case like this one, so this counts as unchecked."], "vertical_ionisation_energy_eV": {"ωB97M-V": 8.72, "PBE0-D3(BJ)": 8.3, "r²SCAN-D4": 8.13, "B2GP-PLYP-D3(BJ)": 8.47, "CCSD(T)": 8.65}, "Hartree–Fock_orbitals_[binding_eV,kinetic_eV,electrons]": [[9.2, 12.0, 6, "moved to the ionisation energy"], [9.5, 12.4, 4], [10.1, 12.5, 2], [22.6, 10.0, 4]], "BEB_cross_section_Å²": {"10 eV": 1.44, "12 eV": 4.56, "15 eV": 8.41, "20 eV": 12.5, "30 eV": 16.2, "50 eV": 17.3, "70 eV": 16.3, "100 eV": 14.3, "200 eV": 9.94, "500 eV": 5.27, "1000 eV": 3.06}, "its_peak": {"eV": 44, "Å²": 17.4}, "BEB_rate_coefficient_for_Maxwellian_electrons_m³_per_s": {"kT = 2 eV": {"value": 2e-15, "with_the_methods'_highest_and_lowest_ionisation_energies": [2e-15, 2.6e-15]}, "kT = 3 eV": {"value": 1.1e-14, "with_the_methods'_highest_and_lowest_ionisation_energies": [1.1e-14, 1.4e-14]}, "kT = 5 eV": {"value": 5.2e-14, "with_the_methods'_highest_and_lowest_ionisation_energies": [5.2e-14, 6.1e-14]}, "kT = 10 eV": {"value": 1.9e-13, "with_the_methods'_highest_and_lowest_ionisation_energies": [1.9e-13, 2.1e-13]}}, "on_G₀W₀'s_levels": {"G₀W₀_levels_[binding_eV,kinetic_eV,electrons,make-up]": [[9.0, 12.2, 8, "99% I 5p"], [9.3, 12.9, 2, "96% I 5p"], [9.8, 12.6, 2, "93% I 5p"], [19.4, 10.3, 4, "97% I 5s"]], "BEB_cross_section_Å²": {"10 eV": 1.32, "12 eV": 4.46, "15 eV": 8.3, "20 eV": 12.4, "30 eV": 16.5, "50 eV": 17.6, "70 eV": 16.6, "100 eV": 14.6, "200 eV": 10.1, "500 eV": 5.38, "1000 eV": 3.12}, "its_peak": {"eV": 45, "Å²": 17.7}, "BEB_rate_coefficient_for_Maxwellian_electrons_m³_per_s": {"kT = 2 eV": 1.9e-15, "kT = 3 eV": 1.1e-14, "kT = 5 eV": 5.2e-14, "kT = 10 eV": 1.9e-13}, "agreement": "Its first level, at 8.96 eV, is within 1% of ωB97M-V's vertical ionisation energy without its spin–orbit shift. Its peak is 2% above that on Hartree–Fock's levels, and its rate at kT = 3 eV is 2% below theirs."}, "in_ωB97M-V": {"dipole_moment_D": 6.26, "mean_polarisability_Å³": 17.3}, "atoms_in_ωB97X-D3(BJ)_Å": "Ba 0.000 0.000 0.000; I -2.824 -0.338 1.056; I 1.864 -1.584 -1.793", "run_times": ["ωB97X-D3(BJ) relaxations of a neutral species, with its vibrations, and its single points in four functionals and with spin–orbit coupling, and its ions at that structure, its Hartree–Fock orbitals and its dipole in small fields, in PySCF (3 atoms): 478 s on 8 vCPUs (AMD EPYC).", "ωB97X-D3(BJ) single points of a neutral and its cation, with the neutral's Hartree–Fock orbitals and G0W0 levels, in PySCF (3 atoms): 32 s on 4 vCPUs (AMD EPYC)."]}